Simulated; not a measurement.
{"material": "amorphous B₆₀Al₄₀ oxide", "nominal_atomic_percent": {"Al": 16.0, "B": 24.0, "O": 60.0}, "how_its_cells_were_made": "The learned potential PET-MAD-S 1.6 cooled 6 melts of about 100 atoms (starting temperature 3100 to 3600 K) at 84 to 99 K/ps, with its pressure corrected to DFT's, to 45% of their starting temperature, and then to 300 K in a few ps. VASP, in r²SCAN+rVV10 without spin, then relaxed each glass's atoms and volume at 0 K. Springs kept the hot anions from pairing. So fast a quench leaves more disorder than a real glass has, and the composition may really crystallise or unmix.", "cell": "Number 5 of 6. One cell's values scatter about the glass's.", "atoms_in_the_cell": {"Al": 16, "B": 24, "O": 60}, "structure": {"method": "A learned potential's quench, last relaxed in r²SCAN+rVV10 by our DFT code.", "cubic_cell_side_angstrom": 10.516, "positions_angstrom": {"Al": [[3.33, 1.91, 7.83], [4.36, 0.42, 2.76], [5.65, 1.88, 6.01], [1.56, 8.5, 6.44], [9.39, 9.33, 0.86], [6.29, 4.68, 3.77], [2.73, 7.17, 4.08], [10.18, 1.12, 2.33], [4.24, 2.9, 0.46], [10.51, 6.78, 4.07], [5.55, 3.77, 8.85], [9.78, 6.12, 1.04], [1.34, 9.38, 3.07], [8.42, 5.72, 9.01], [7.36, 4.07, 0.85], [8.88, 2.42, 5.31]], "B": [[3.46, 7.96, 9.8], [1.86, 4.27, 0.01], [8.61, 1.57, 10.51], [1.88, 4.6, 4.72], [7.35, 9.03, 2.85], [0.16, 3.7, 1.56], [8.75, 3.54, 3.15], [6.82, 0.55, 4.27], [10.39, 0.4, 6.57], [4.22, 9.85, 6.77], [2.66, 9.99, 8.69], [7.54, 3.44, 7.55], [0.48, 6.15, 7.74], [3.68, 8.41, 1.63], [1.23, 2.51, 5.83], [5.68, 7.12, 3.48], [1.87, 0.83, 4.24], [4.49, 6.36, 7.94], [4.39, 7.64, 5.84], [1.56, 4.06, 7.89], [8.93, 0.09, 8.58], [4.17, 3.67, 5.35], [9.02, 8.08, 9.39], [8.44, 5.38, 5.0]], "O": [[0.96, 3.67, 5.04], [9.78, 7.67, 10.5], [6.37, 2.7, 7.49], [2.94, 4.05, 0.73], [5.74, 5.98, 2.75], [4.93, 6.66, 6.69], [0.29, 9.84, 1.76], [8.41, 2.83, 0.3], [2.61, 8.1, 2.53], [3.8, 7.56, 0.55], [4.62, 5.13, 8.44], [0.61, 7.47, 7.46], [9.42, 6.25, 5.26], [4.54, 7.21, 4.33], [3.83, 7.34, 8.67], [7.32, 1.39, 5.3], [9.03, 0.66, 0.93], [4.5, 9.42, 1.88], [0.99, 8.24, 4.45], [4.88, 8.99, 6.0], [7.61, 10.25, 3.54], [6.51, 8.18, 3.51], [1.54, 5.78, 4.08], [2.69, 9.12, 9.75], [7.12, 5.59, 5.0], [8.62, 3.28, 6.84], [0.59, 2.45, 1.59], [2.92, 7.58, 5.79], [1.69, 3.95, 9.23], [5.79, 3.8, 0.16], [2.36, 0.75, 8.74], [4.35, 1.76, 1.72], [3.03, 9.44, 7.42], [4.25, 2.56, 9.19], [8.13, 7.42, 8.69], [3.24, 4.5, 4.84], [10.44, 1.71, 6.0], [8.47, 1.21, 9.17], [5.38, 3.46, 4.7], [7.96, 8.79, 1.69], [7.37, 3.82, 2.63], [9.67, 4.28, 2.29], [2.22, 1.68, 5.21], [10.06, 6.98, 2.46], [9.25, 0.07, 7.27], [1.72, 2.85, 7.21], [2.79, 0.01, 3.6], [8.8, 4.06, 4.52], [4.6, 0.64, 6.98], [0.66, 4.74, 0.71], [8.29, 5.48, 0.28], [7.32, 4.47, 8.48], [10.05, 5.57, 8.52], [4.12, 2.9, 6.46], [1.43, 5.23, 7.23], [9.13, 9.5, 9.42], [9.1, 2.16, 3.41], [0.86, 10.08, 6.36], [0.62, 0.53, 3.79], [5.46, 0.71, 4.18]]}}, "density": {"method": "The volume that VASP's r²SCAN+rVV10 gave after the learned potential's quench.", "known_error": "It was 4% from the measured density (root mean square) in 45 oxide glasses and dense films.", "g_per_cm3": 2.36}, "thermal_conductivity": {"method": "Calculated by the harmonic theory of Allen and Feldman, in r²SCAN+rVV10 without spin, by our plane-wave PAW DFT code. That relaxed the cell's atoms again at its volume, to 0.003 eV/Å, and found its force constants by perturbation theory, at 500 eV and Γ. They were interpolated to 4×4×4 wavevectors, with the long-ranged forces of the Born charges. A mode's diffusivity sums its couplings to the others by the heat flux, and we gave that sum's delta function a Gaussian's standard deviation of 1.8 meV, which is four spacings of the lower half of the modes. The modes have Bose–Einstein statistics, and the structure is frozen at every temperature. Anharmonicity, the long free paths of sound waves, any electrons' heat and a film's interfaces are left out.", "known_error": "It usually reads low, and it failed its check on films. For about 55 bulk oxide glasses at room temperature, it gave a median 0.8 of the measured value, and 0.65 to 1.1 for eight in ten. About a quarter of those were measured as diffusivities, which we multiplied by our own heat capacities. For 19 oxide and nitride films the median was 0.8 too, but that range was 0.5 to 1.6, and it predicted the changes between one laboratory's films no better than assuming none. In–Zn and In–Ga–Zn oxides read 0.45 to 0.75, and no oxide of Hf or Zr could be checked. Other temperatures are nearly unchecked, and the cold values can be much lower still, as Si₃N₄'s was at 100 K.", "at_300_k_w_per_m_k": 0.84, "along_x_y_and_z_at_300_k_w_per_m_k": [0.719, 0.989, 0.812], "by_temperature_w_per_m_k": {"100 K": 0.38, "150 K": 0.547, "200 K": 0.673, "250 K": 0.768, "300 K": 0.84, "400 K": 0.941, "500 K": 1.01, "600 K": 1.05}}, "dielectric_response": {"method": "Perturbation theory in r²SCAN+rVV10 by our DFT code, on a shifted 2×2×2 mesh, with the ions' part from the harmonic modes at Γ. One soft mode can dominate that part in a cell.", "known_error": "These weren't themselves checked against measurements. In 356 oxide cells both constants were a median 2% above those of a method in VASP, whose static constant erred by about 25% against measured oxides. That one was 1.6 to 1.8 times too high for five of nine films with much La or Zr, and only 0.4 to 0.6 of the four highest measured constants, those of Nb₂O₅, SrTa₂O₆, LaLuO₃ and a bismuth borate.", "electronic_dielectric_constant": 2.39, "static_dielectric_constant": 5.08, "mean_born_charges_e": {"Al": 2.78, "B": 2.22, "O": -1.63}}, "run_times": ["r²SCAN+rVV10 relaxation, perturbation theory with a field and Allen–Feldman sums in our DFT code (100 atoms): 267 s on 16 vCPUs (AMD EPYC)."]}